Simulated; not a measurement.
{"formula": "BaNd2O4", "space_group": "Pnma", "property": "relaxed structure and formation energy", "method": {"name": "r²SCAN", "program": "our DFT code", "known_error": "On compounds of trivalent lanthanides with 4f in the core in our tests, it missed measured volumes by 1.5% and five formation enthalpies by 0.1 eV per atom on average. Its competing phases and elements may have used any of our builds. Put on one zero, their energies agreed within 0.13 meV per atom in nine of ten, but about one magnetic run in fifty ended in another state."}, "notes": ["A learned potential took the relaxation's first steps, and DFT finished it. No distortion of lower symmetry was looked for, except any that an order of spins or orbitals brings, so the crystal may be unstable against one.", "The hull is built from a list of measured and predicted phases of these elements, in the same method. Most of those were relaxed by a learned potential and then loosely by DFT, which in a few left the potential's cell as it was.", "A label such as Nd1 counts that element's sites, in the structure's order.", "The formation energy is relative to bcc Ba, double hcp Nd and O₂ molecules.", "Nd is calculated as trivalent, with its 4f electrons held in the core, so their moment and levels are left out. Its PAW file is pslibrary's, regenerated with an added f projector that was set by agreement with VASP.", "Holding 4f in the core leaves false steps in formation energy from one lanthanide to the next. In our tests against measurement, and relative to La₂O₃, the sesquioxides in plain r²SCAN are bound too weakly by 0.4 eV for each Pr, 0.25 for Nd and 0.1 for Sm, and too strongly by up to 0.1 for Tb to Er and 0.2 for Tm. Gd's and Lu's, with 4f in the valence, are 0.15 and 0.2 too weak on that scale. The steps are smaller in alloys. The energy above the hull mostly cancels these steps. A frozen 4f shell overstates the lanthanides' contraction. In our r²SCAN tests against measured cells, insulators' volumes were typically 2% too large with Pr or Nd and 1 to 2% too small with Dy to Tm, against 0.5% too large with Y, La or Lu.", "The gap in r²SCAN is usually too narrow, but the 4f levels that are left out, above all Pr's and Tb's, can really lie inside a wide gap, and make the real one narrower still."], "caution": "Some of these results are doubtful; see the notes after them.", "structure": {"cell": {"a": 10.631, "b": 3.617, "c": 12.523}, "sites": [["Ba", "4c", 0.2495, 0.25, 0.1473], ["Nd", "4c", 0.075, 0.25, 0.8874], ["Nd", "4c", 0.0811, 0.25, 0.389], ["O", "4c", 0.0705, 0.25, 0.5771], ["O", "4c", 0.2873, 0.25, 0.8284], ["O", "4c", 0.376, 0.25, 0.5179], ["O", "4c", 0.4869, 0.25, 0.2828]], "relaxed_in": "r²SCAN", "before_relaxation": {"source": "a calculated one from the Materials Project", "space_group": "Pnma", "cell": {"a": 10.665, "b": 3.619, "c": 12.526}, "sites": [["Ba", "4c", 0.2488, 0.25, 0.1477], ["Nd", "4c", 0.0759, 0.25, 0.8877], ["Nd", "4c", 0.0796, 0.25, 0.3889], ["O", "4c", 0.0706, 0.25, 0.5766], ["O", "4c", 0.2884, 0.25, 0.8299], ["O", "4c", 0.3776, 0.25, 0.5181], ["O", "4c", 0.4847, 0.25, 0.2825]]}}, "values": {"formation_energy_eV_per_atom": -3.392, "energy_above_hull_meV_per_atom": 0, "band_gap_eV": 3.59, "gap_is_direct": true, "least_direct_gap_eV": 3.59, "density_g_per_cm3": 6.76, "volume_Å3_per_atom": 17.2, "magnetic_order_without_4f_moments": "none", "dimensions_of_bonding": 3, "is_polar": false, "nearest_neighbours_Å": {"Nd–O": 2.33, "Ba–O": 2.77}, "neighbours": {"Ba": "8 O at 2.77 to 3.04 Å", "Nd1 and Nd2": "6 O at 2.33 to 2.49 Å [NdO₆ octahedron, angles 78 to 110°]", "O1": "3 Nd (1 at 2.36 and 2 at 2.46 Å) and 2 Ba at 2.78 Å", "O2": "3 Nd (1 at 2.38 and 2 at 2.41 Å) and 2 Ba at 2.93 Å", "O3": "3 Nd (1 at 2.43 and 2 at 2.49 Å) and 2 Ba at 2.77 Å", "O4": "3 Nd (2 at 2.33 and 1 at 2.37 Å) and 2 Ba at 2.93 and 3.04 Å"}, "shortest_distances_of_other_pairs_Å": {"Ba–Nd": 3.52, "Ba–Ba": 3.62, "Nd–Nd": 3.62}, "lowest_mixture_of_other_formulas": [{"formula": "Nd2O3", "space_group": "Ia-3", "share_of_atoms": 0.714, "formation_energy_eV_per_atom": -3.616, "structure_is_from": "the Materials Project"}, {"formula": "BaO", "space_group": "Fm-3m", "share_of_atoms": 0.286, "formation_energy_eV_per_atom": -2.759, "structure_is_from": "the Materials Project"}], "energy_above_that_mixture_meV_per_atom": -21}, "notes_on_the_results": {"notes": ["Through its 8 O, Ba shares faces with 2 Ba and 2 Nd, edges with 5 Nd, and corners with 2 Ba and 8 Nd. Through its 6 O, Nd1 shares edges with 5 Ba and 4 Nd, and corners with 2 Ba and 4 Nd (Nd–O–Nd 117 to 129°). Through its 6 O, Nd2 shares faces with 2 Ba, edges with 4 Nd, and corners with 6 Ba and 4 Nd (Nd–O–Nd 117 to 129°).", "Learned potentials relaxed some other structures of this formula and put them higher, and DFT didn't calculate them, so one may still be lower. The nearest is in space group Cmcm, and is estimated to lie about 40 meV per atom higher.", "The relaxed crystal is itself among the listed phases, one from the Materials Project, and the Materials Project or the COD lists a sample in its space group.", "No moments survive from a start with parallel spins.", "The band gap is direct, at Γ."]}, "run_times": {"relaxation_and_ground_state": ["The learned potential PET-OMat, first guess at the structure, which DFT may not use (28 atoms): 14 s on 4 vCPUs (Intel Xeon).", "Our DFT code, r²SCAN single point (28 atoms, 24 k-points, spin-polarised): 47 s on 4 vCPUs (AMD EPYC).", "Our DFT code, r²SCAN single point (28 atoms, 90 k-points): 13 s on 16 vCPUs (AMD EPYC).", "Our DFT code, r²SCAN relaxation (28 atoms, 24 k-points, 5 steps): 22 s on 16 vCPUs (AMD EPYC).", "Our DFT code, r²SCAN single point with band energies (28 atoms, 24 k-points, bands at 51 k-points): 19 s on 16 vCPUs (AMD EPYC).", "Our DFT code, r²SCAN single point with band energies (28 atoms, 24 k-points, bands at 4 k-points): 23 s on 4 vCPUs (AMD EPYC).", "Together these used 20 vCPU-minutes."]}}